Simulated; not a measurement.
{"material": "amorphous Ge₃₆P₁₃Te₅₁", "family": "selector and phase-change alloys", "design": {"base": "Te", "second": "Ge", "second_percent": 36, "third": "P", "third_percent": 13, "fourth": null, "fourth_percent": 0}, "nominal_atomic_percent": {"Ge": 36.0, "P": 13.0, "Te": 51.0}, "method": "One cell of this glass, which learned potentials quenched from the melt and DFT then relaxed. One cell's values scatter about the glass's. The melts were cooled under a load, which was chosen to bring six trial glasses near their measured densities. So fast a quench leaves more disorder than a real glass has, and the composition may really crystallise or unmix. VASP then calculated the cells in r²SCAN+rVV10 at one k-point, without spin. A cell counts as relaxed if no force is over 0.15 eV/Å. A learned potential proposes how the ions follow a strain or a field, and directions in which it slides are pinned. That can leave one cell's modulus a fifth too high. The moduli are Voigt's averages, an upper bound. Neighbours are counted within 0.4 Å of the sum of their covalent radii but not across four-membered rings, and their means are over the atoms. The mean bond length averages each kind of bond's median. The formation energy is from the elements' crystals and molecules, whose runs had their own cutoff and k-meshes, with no correction. The electrons' responses are plain r²SCAN's. The spectrum is of independent electrons on a finer mesh, with the empty bands raised by HSE06's shift. Tauc's line is fitted where α is 100,000 to 400,000 per cm. The index is at 1550 nm, from that spectrum alone. The index leaves out the defects' absorption, below the Tauc gap or under 0.25 eV in r²SCAN. A nearly gapless cell's index can be a fifth from the others'.", "check_against_measurements": {"summary": "Against measurements on chalcogenide films and glasses, this method's mean error, and its root-mean-square error in a change, were: density 3% low and 4% (32 cases, and 1 with no value); Young's modulus 14% low and 20% (32 cases); index 7% high and 11% (18 cases); dielectric constant κ 4% high and 24% (8 cases, and 2 with no value); Tauc gap 22% low and 29% (27 cases). Over amorphous materials of all sorts, they were 1% high and 2% for 50 bond lengths, and 1% high and 13% for 53 coordination numbers. Between like materials the Tauc gap did no better than predicting no change. There were too few cases to judge dielectric constant κ. No formation energy or thermal conductivity was compared.", "properties": {"density": {"bar": "met", "least_change_taken_as_resolved": "10%"}, "Young's modulus": {"bar": "missed, with an error in a change of 20%, against a bar of 13% and 44% for predicting no change", "least_change_taken_as_resolved": "22%"}, "refractive index": {"bar": "missed, with an error in a change of 11%, against a bar of 3.5% and 22% for predicting no change", "least_change_taken_as_resolved": "13%"}, "mean bond length": {"bar": "missed, with an error in a change of 2.7% among films, against a bar of 2% and 22% for predicting no change", "least_change_taken_as_resolved": "4%"}, "mean coordination number": {"bar": "missed, with an error in a change of 13% (15% among films), against a bar of 10% and 69% for predicting no change", "least_change_taken_as_resolved": "17%"}}, "failed": {"Tauc gap, between like materials": "an error in a change of 29%, against a bar of 9% and 24% for predicting no change"}}, "atoms_in_the_cell": {"Ge": 37, "P": 14, "Te": 53}, "density_g_per_cm3": 5.294, "youngs_modulus_gpa": 32.845, "mean_coordination": 2.846, "mean_bond_length_angstrom": 2.633, "formation_energy_ev_per_atom": 0.067, "bulk_modulus_gpa": 23.187, "shear_modulus_gpa": 12.993, "failures": [], "structure_from_the_learned_potential": {"cubic_cell_side_angstrom": 14.551, "positions_angstrom": {"Ge": [[3.128, 3.856, 6.633], [12.362, 3.356, 8.378], [10.063, 13.051, 9.53], [7.546, 12.121, 4.377], [7.662, 9.342, 1.847], [10.308, 14.113, 1.347], [3.695, 4.78, 3.128], [3.877, 5.538, 13.645], [5.429, 6.376, 8.146], [6.592, 12.724, 10.323], [5.802, 2.339, 13.96], [7.002, 9.555, 8.95], [3.68, 8.932, 1.161], [4.522, 8.523, 5.006], [0.087, 12.892, 2.145], [13.885, 14.375, 10.258], [8.992, 1.415, 4.02], [6.778, 0.17, 6.925], [11.933, 6.645, 5.197], [9.808, 7.432, 4.329], [6.87, 1.719, 10.201], [0.382, 7.527, 13.518], [9.278, 6.055, 8.13], [11.064, 8.571, 0.572], [10.565, 4.392, 1.555], [1.93, 0.971, 4.406], [2.999, 1.238, 11.163], [2.791, 12.982, 13.658], [0.257, 8.015, 7.488], [11.461, 6.088, 14.485], [3.377, 8.888, 11.997], [12.18, 1.046, 0.726], [0.125, 4.259, 4.564], [2.956, 11.659, 4.311], [12.526, 6.175, 10.515], [7.075, 13.028, 14.519], [13.786, 10.969, 12.21]], "P": [[4.936, 0.351, 10.088], [13.252, 8.833, 11.052], [12.753, 11.486, 5.677], [9.129, 3.07, 0.177], [6.662, 0.64, 0.864], [0.027, 10.775, 6.728], [14.038, 11.195, 8.855], [11.337, 10.143, 6.716], [8.669, 1.305, 1.472], [0.255, 9.267, 9.585], [11.264, 7.474, 8.766], [11.291, 9.277, 10.064], [11.785, 10.97, 8.71], [12.398, 8.167, 7.003]], "Te": [[1.587, 3.3, 10.356], [7.139, 7.03, 9.998], [8.372, 10.714, 10.902], [6.59, 5.818, 5.838], [11.0, 4.442, 6.177], [12.65, 10.62, 0.091], [5.302, 7.895, 13.422], [9.672, 6.333, 12.565], [14.339, 5.485, 8.62], [9.606, 12.212, 14.278], [8.348, 14.511, 11.398], [1.789, 13.45, 10.824], [1.65, 3.069, 2.611], [4.304, 4.185, 8.949], [10.436, 4.241, 10.115], [1.947, 6.84, 11.404], [13.939, 0.155, 4.074], [4.334, 10.121, 9.811], [4.285, 0.342, 7.701], [12.044, 13.197, 11.637], [3.326, 1.53, 13.756], [5.179, 11.161, 5.602], [8.206, 8.319, 6.177], [1.694, 12.595, 6.455], [5.702, 4.373, 1.023], [6.148, 11.54, 1.963], [13.524, 6.448, 3.199], [2.192, 6.624, 0.982], [7.985, 12.538, 7.518], [6.472, 0.096, 4.315], [3.476, 8.178, 7.934], [2.199, 5.99, 5.469], [5.099, 3.277, 5.03], [8.69, 8.714, 13.954], [2.846, 13.279, 2.222], [10.978, 2.205, 13.278], [10.278, 13.564, 3.865], [5.285, 12.086, 12.826], [8.653, 5.621, 2.854], [13.164, 9.95, 3.774], [10.213, 9.678, 2.984], [7.895, 2.347, 7.875], [1.169, 2.198, 6.784], [10.876, 0.793, 7.941], [5.759, 7.703, 2.609], [13.623, 5.133, 13.435], [2.127, 9.284, 3.765], [13.716, 2.223, 11.239], [6.658, 3.683, 11.851], [12.137, 2.639, 2.818], [14.425, 0.04, 0.009], [1.86, 10.361, 13.553], [13.42, 14.282, 7.675]]}}, "structure_relaxed_by_dft": {"cubic_cell_side_angstrom": 14.581, "positions_angstrom": {"Ge": [[3.251, 3.856, 6.584], [12.217, 3.34, 8.406], [10.124, 12.95, 9.565], [7.658, 12.049, 4.278], [7.666, 9.31, 1.973], [10.351, 14.182, 1.323], [3.743, 4.811, 3.116], [3.755, 5.463, 13.608], [5.466, 6.438, 8.186], [6.525, 12.898, 10.375], [5.848, 2.333, 13.917], [7.066, 9.769, 8.903], [3.775, 8.862, 1.098], [4.411, 8.44, 4.916], [0.113, 12.861, 2.165], [13.852, 14.465, 10.322], [8.913, 1.388, 4.007], [6.924, 14.572, 6.936], [11.941, 6.566, 5.357], [9.831, 7.389, 4.42], [6.846, 1.84, 10.135], [0.386, 7.527, 13.58], [9.326, 6.127, 8.259], [11.07, 8.643, 0.58], [10.628, 4.367, 1.722], [2.045, 0.975, 4.401], [2.968, 1.277, 11.136], [2.658, 13.017, 13.474], [0.214, 8.08, 7.507], [11.383, 6.126, 0.068], [3.326, 8.837, 11.975], [12.277, 1.058, 0.711], [0.13, 4.236, 4.594], [2.957, 11.63, 4.276], [12.664, 6.212, 10.42], [6.997, 13.046, 14.542], [13.835, 11.096, 12.323]], "P": [[4.933, 0.445, 10.052], [13.457, 8.951, 11.157], [12.607, 11.571, 5.768], [9.146, 3.106, 0.295], [6.665, 0.664, 0.854], [14.49, 10.853, 6.73], [14.062, 11.266, 8.888], [11.283, 10.181, 6.857], [8.662, 1.299, 1.487], [0.362, 9.365, 9.613], [11.295, 7.586, 8.872], [11.458, 9.319, 10.264], [11.825, 10.987, 8.847], [12.377, 8.22, 7.073]], "Te": [[1.504, 3.334, 10.315], [7.255, 7.17, 9.98], [8.481, 10.884, 10.886], [6.619, 5.856, 5.881], [11.032, 4.24, 6.104], [12.777, 10.596, 0.182], [5.284, 7.756, 13.326], [9.574, 6.403, 12.695], [14.326, 5.497, 8.412], [9.516, 12.37, 14.219], [8.306, 0.077, 11.379], [1.782, 13.47, 10.715], [1.684, 3.085, 2.604], [4.328, 4.219, 8.958], [10.456, 4.442, 10.279], [1.869, 6.757, 11.401], [14.038, 0.14, 4.122], [4.345, 10.164, 9.841], [4.392, 0.259, 7.648], [11.995, 13.257, 11.714], [3.37, 1.527, 13.749], [5.228, 11.069, 5.474], [8.209, 8.361, 6.227], [1.732, 12.538, 6.476], [5.64, 4.35, 0.955], [6.015, 11.445, 1.82], [13.522, 6.46, 3.302], [2.184, 6.596, 1.016], [8.382, 12.425, 7.131], [6.459, 14.538, 4.319], [3.494, 8.248, 7.972], [2.207, 5.966, 5.46], [5.196, 3.263, 4.952], [8.626, 8.833, 14.045], [2.838, 13.257, 2.182], [10.896, 2.193, 13.367], [10.296, 13.63, 3.875], [5.265, 12.159, 12.71], [8.63, 5.597, 2.936], [13.125, 9.816, 4.003], [10.312, 9.656, 3.077], [7.911, 2.356, 7.79], [1.326, 2.153, 6.809], [10.823, 0.902, 7.912], [5.757, 7.576, 2.594], [13.58, 5.193, 13.668], [2.087, 9.283, 3.625], [13.747, 2.264, 11.382], [6.713, 3.766, 11.877], [12.295, 2.552, 2.909], [14.504, 14.528, 14.568], [1.862, 10.355, 13.593], [13.41, 14.401, 7.726]]}}, "run_times": ["melt and quench on a learned NEP in LAMMPS, and an anneal on PET-MAD-S 1.6, 6 runs (96 to 104 atoms): 1,350 to 1,699 s each on 4 vCPUs (AMD EPYC).", "r²SCAN+rVV10 relaxation in VASP, 6 runs (96 to 104 atoms): 512 to 1,318 s each on 16 vCPUs (AMD EPYC).", "a step, with no result, 4 runs: 105 to 9,577 s each on 16 vCPUs (AMD EPYC, Intel Xeon).", "r²SCAN+rVV10 elastic constants in VASP, 6 runs (96 to 104 atoms): 789 to 1,771 s each on 16 vCPUs (AMD EPYC).", "HSE06 levels in VASP, 4 runs (96 to 104 atoms): 144 to 223 s each on 16 vCPUs (AMD EPYC).", "r²SCAN optical spectrum in VASP, 4 runs (96 to 104 atoms): 559 to 670 s each on 16 vCPUs (AMD EPYC)."]}